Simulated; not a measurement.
{"formula": "SrAg2Sn2", "space_group": "P4/nmm", "property": "Mössbauer parameters", "of": {"nucleus": "119Sn"}, "method": {"name": "r²SCAN", "program": "dft", "known_error": "In our tests its isomer shifts missed 27 measured ones by 0.12 mm/s on average, and its splittings were typically a quarter off, and too large for tin(II)."}, "notes": ["The parameters are for atoms at rest. Velocities are for the γ ray of 23.87 keV. The splitting has the sign of eQVzz, for the excited level's tabulated quadrupole moment Q of −132 mb (Stone, IAEA, INDC(NDS)-0833, 2021). A site's number counts its element's sites in the structure's order.", "The isomer shift is against CaSnO₃ or SnO₂, from the density at the nucleus by a straight line that is fitted to the measured shifts of 27 sites. How well it ranks similar crystals hasn't been tested.", "Spin–orbit coupling is left out, which can move the gradients at and beside Sn. In our tests it moved some heavy elements' by next to nothing, and Bi's in Bi₂Se₃ by over half."], "values": {"sites": {"Sn1": {"isomer_shift_mm_per_s": 2.25, "quadrupole_splitting_mm_per_s": 1.08, "Vzz_1e21_V_per_m2": -13.0, "asymmetry": 0, "Vzz_axis": "along c"}, "Sn2": {"isomer_shift_mm_per_s": 1.9, "quadrupole_splitting_mm_per_s": -0.14, "Vzz_1e21_V_per_m2": 1.68, "asymmetry": 0, "Vzz_axis": "along c (towards a neighbouring Ag)"}}, "mean_isomer_shift_mm_per_s": 2.07}, "structure": {"origin_choice": 2, "cell": {"a": 4.671, "c": 11.689}, "sites": [["Sr", "2c", 0.25, 0.25, 0.2417], ["Ag", "2a", 0.75, 0.25, 0], ["Ag", "2c", 0.25, 0.25, 0.6389], ["Sn", "2b", 0.75, 0.25, 0.5], ["Sn", "2c", 0.25, 0.25, 0.8703]], "relaxed_in": "r²SCAN", "starting_structure": "a calculated one from the Open Quantum Materials Database"}, "ground_state": {"method": "r²SCAN", "program": "dft", "energy_above_hull_meV_per_atom": 21, "magnetic_order": "none"}, "notes_on_the_results": {"notes": ["At Sn2, a coarser mesh of k-points changes the quadrupole splitting by 0.01 mm/s.", "By Löwdin's projections, Sn1's valence shell holds 1.54 s and 2.87 p electrons, of which the p orbital along the axis of Vzz holds 1.13 electrons, and the two across it 0.87 each on average; Sn2's valence shell holds 1.47 s and 3.24 p electrons, of which the p orbital along the axis of Vzz holds 1.05 electrons, and the two across it 1.10 each on average. These counts move charge from anions to cations, so they compare only between sites with like neighbours, and to about 0.03 electron. In our tests such counts followed large changes of a gradient, but not always those of about 10%. In a few test crystals an s electron was worth about +3.6 mm/s of shift, and a p electron −0.4.", "The remaining notes are on the crystal's structure and ground state.", "The crystal lies 21 meV per atom above another structure of this formula, a measured one (COD 7209363) in space group I4/mmm."]}, "run_times": {"this_property": ["r²SCAN single point with electric field gradients, 2 runs (10 atoms): 12 s (726 k-points) and 35 s (1,568 k-points) on 16 vCPUs.", "r²SCAN single point (10 atoms, 384 k-points): 39 s on 4 vCPUs (Intel Xeon).", "Together these used 15 vCPU-minutes."]}}